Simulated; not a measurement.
{"formula": "ScRh3Si2", "space_group": "Imma", "property": "Bader charges", "method": {"name": "r²SCAN, with Bader's analysis of the density", "program": "our DFT code", "known_error": "In our tests on over 100 crystals, our DFT code's and VASP's mean charges of an element differed by 0.01 e in the median, and by about 0.3 e at most, in perchlorates, where our DFT code's match a calculation with all the electrons."}, "notes": ["Sites are numbered by element in the order of the structure's list, and are given only where an element's atoms differ by 0.05 e or more.", "A Bader charge is not an oxidation state: in a salt it's usually smaller, and in an alloy it also counts how the atoms share the space.", "Our own script averages the atoms' charges, and gives any maximum of the density on a bond between two like atoms of a non-metal or metalloid to those atoms.", "Electrons between the atoms, as in an electride, count as an atom's unless the density has a maximum there."], "values": {"mean_charges_e": {"Sc": 1.7, "Rh": -1.0, "Si": 0.65}, "charges_of_unlike_sites_e": {"Rh1": -0.96, "Rh2": -1.02}, "mean_basin_volumes_Å3": {"Sc": 11.9, "Rh": 18.8, "Si": 11.4}}, "structure": {"cell": {"a": 7.087, "b": 9.39, "c": 5.476}, "sites": [["Sc", "4e", 0, 0.25, 0.6789], ["Rh", "4c", 0.25, 0.25, 0.25], ["Rh", "8f", 0.2895, 0, 0], ["Si", "8h", 0, 0.078, 0.188]], "relaxed_in": "r²SCAN", "starting_structure": "a calculated one, made by putting other elements into a structure from the Materials Project or the Crystallography Open Database and relaxing it with the learned potential PET-OMat"}, "ground_state": {"method": "r²SCAN", "program": "our DFT code", "energy_above_hull_meV_per_atom": 35, "magnetic_order": "none"}, "run_times": {"this_property": ["Our DFT code, r²SCAN single point with Bader charges (12 atoms, 576 k-points): 16 s on 16 vCPUs (AMD EPYC)."]}}